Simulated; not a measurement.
{"series": "A radical breaks one of a surface atom's bonds (the etchant: F; the atom's end groups: I; the atom's bonds to the solid: 3; the atom that the radical attacks: the reacting one; the kind of bond: one to the solid)", "what_changes": "the surface and its site", "about": "These values are gathered from the members' own records, and the series may have further members that aren't given here. A pair of members is compared in the methods that have both. The methods disagree on it if two put it in opposite orders, each by more than any stated margin, and it's otherwise too close to tell if one is within that margin. Signs are counted likewise. A percentage is null where the mean size is within the margin. Agreement between methods doesn't show that they're right.", "quantities": [{"quantity": "the reaction energy, in eV", "methods_and_checks": ["Plane-wave PAW DFT on slabs in the DFT code, with no zero-point terms. A learned potential proposed the structures, r²SCAN+rVV10 converged them, and any other method is a single point on those. For five abstractions of H from silanes and germane by H or Br atoms in the gas, whose measured activation energies are 0.03 to 0.22 eV, r²SCAN+rVV10 and HSE06-D3(BJ) gave no barrier, and CCSD(T) on r²SCAN+rVV10's paths was 67% too low, so all missed our mark. The highest step of one atom's removal didn't predict the measured activation energies of eight whole etches of Si and SiO₂, and missed our mark. Three of those, all by halogens or their atoms, had a stage for which no path to a stable product was found, and the other five were off by 0.8 eV on average (about 80%). RPBE has no dispersion term, so can put a state that dispersion binds, as it does a large adsorbed molecule, far too high. The methods' agreement is therefore also counted without it."], "members": [{"member": "Ge(100)-(2×1), with one I on each dimer atom; site 1; (*Ge)₂(*GeI)GeI; bond to *GeI (a dimer bond)", "note": "Its own record lists a doubt. One of its states has partly filled levels, and so no true spin state. It's to the lowest product found. The path's own is -2.48 eV in r²SCAN+rVV10.", "r²SCAN+rVV10": -3.26, "HSE06-D3(BJ)": -2.97, "rev-vdW-DF2": -3.55, "RPBE": -2.84}, {"member": "Si(100)-(2×1), with one I on each dimer atom; site 1; (*Si)₂(*SiI)SiI; bond to *SiI (a dimer bond)", "note": "Its own record lists a doubt. A search for the etchant's first reaction there has a record of its own. Its layer is crowded, and the value includes that strain or its relief. It's to the lowest product found. The first search's product gives -3.20 eV in r²SCAN+rVV10. ", "r²SCAN+rVV10": -3.5, "HSE06-D3(BJ)": -3.29, "rev-vdW-DF2": -3.65, "RPBE": -2.97}], "agreement": {"margin": 0.03, "all methods but RPBE": {"on_each_member's_sign": {"agree": 2, "disagree": 0}, "on_each_pair's_order": {"agree": 1, "disagree": 0}}, "all methods": {"on_each_member's_sign": {"agree": 2, "disagree": 0}, "on_each_pair's_order": {"agree": 1, "disagree": 0}}, "HSE06-D3(BJ) against r²SCAN+rVV10": {"on_each_member's_sign": {"agree": 2, "disagree": 0}, "on_each_pair's_order": {"agree": 1, "disagree": 0}, "mean_difference": 0.25, "mean_absolute_difference_as_percent_of_the_mean_size": 7.4, "mean_absolute_difference_in_changes_between_members_as_percent_of_their_mean_size": 33.3}, "rev-vdW-DF2 against r²SCAN+rVV10": {"on_each_member's_sign": {"agree": 2, "disagree": 0}, "on_each_pair's_order": {"agree": 1, "disagree": 0}, "mean_difference": -0.22, "mean_absolute_difference_as_percent_of_the_mean_size": 6.5, "mean_absolute_difference_in_changes_between_members_as_percent_of_their_mean_size": 58.3}, "RPBE against r²SCAN+rVV10": {"on_each_member's_sign": {"agree": 2, "disagree": 0}, "on_each_pair's_order": {"agree": 1, "disagree": 0}, "mean_difference": 0.475, "mean_absolute_difference_as_percent_of_the_mean_size": 14.1, "mean_absolute_difference_in_changes_between_members_as_percent_of_their_mean_size": 45.8}}}]}